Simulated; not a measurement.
{"formula": "GaSe", "space_group": "R3m", "property": "doping limits", "method": {"name": "r²SCAN+rVV10 supercells of the charged native defects, at one k-point, corrected for their size, and set against HSE06's band edges, with the energies of some that come near setting a limit from a larger supercell of 128 atoms", "program": "VASP 6.6.1, with our DFT code for the band edges and the permittivity, and pydefect 0.10.1 for the correction", "known_error": "Where two crystals' limits differed by 0.75 eV or more, the one with the lower value had reached the higher measured carrier density in 26 of 26 p-type pairs, mostly against three oxides, and 36 of 47 n-type ones, and in wide gaps the limits can be too hopeful by 0.7 eV or more."}, "notes": ["The limits are from vacancies of Ga and Se; the vacancy of a whole Ga₂ group; interstitial Ga and Se; the antisites Ga on Se and Se on Ga. Net charges are in brackets, with any spin. The elements' usual charges are no guide here, so each is taken with its electrons paired at growing charges of both signs, up to one that is too great for it, and beyond 4 only as far as its ions' full charges lead. Unpaired electrons are tried where one of those states has a level for them. A listed state needn't be the defect's stable one anywhere in the gap, and at a high charge may include carriers that the host traps beside it. A defect that rebuilds its bonds in a way that wasn't calculated may cost less, which would make a limit too hopeful. No group was calculated as an interstitial. The supercell has 48 atoms, and its images lie 11.2 Å apart. There, at one mean-value k-point, away from Γ, VASP relaxed 145 defect structures with PBEsol, and then, with r²SCAN+rVV10, each defect's best at each charge that it held. A relaxation stops, often at its first step in the second functional, once it is predicted to gain under 4 meV more in the first or 8 meV in the second, and that gain is counted. One that runs out of steps may have up to 50 meV left. The size correction (after Kumagai and Oba) uses a static permittivity of 6.1 to 10.4 by axis.", "A limit is the Fermi level at which the first of these native defects costs nothing, and says nothing of whether a dopant dissolves or is shallow.", "The remaining notes are on the crystal's structure and ground state.", "The gap in r²SCAN+rVV10 is typically 20 to 30% too narrow, by our tests."], "values": {"host_band_gap_eV": 1.84, "p_type_limit_above_valence_band_eV": -0.84, "n_type_limit_below_conduction_band_eV": -0.07, "growth_for_these_limits": "the best for each doping"}, "structure": {"cell": {"a": 3.755, "c": 24.09}, "sites": [["Ga", "3a", 0, 0, 0], ["Ga", "3a", 0, 0, 0.1009], ["Se", "3a", 0, 0, 0.2853], ["Se", "3a", 0, 0, 0.4823]], "relaxed_in": "r²SCAN+rVV10", "starting_structure": "a calculated one from the Materials Project"}, "ground_state": {"method": "r²SCAN+rVV10", "program": "our DFT code", "energy_above_hull_meV_per_atom": 0, "magnetic_order": "none"}, "notes_on_the_results": {"notes": ["Aligned by the mean electrostatic potential, HSE06's valence-band top lies 0.18 eV below r²SCAN+rVV10's, and its conduction-band bottom 0.26 eV above r²SCAN+rVV10's, whose gap is 1.40 eV with the supercell's settings. The chemical potentials are bounded by the crystal's competing phases, calculated in our DFT code with r²SCAN+rVV10 at 0 K. Any lower form of its own formula is ignored.", "With r²SCAN+rVV10, VASP also relaxed the defects that come within 0.2 eV of setting the p-type limit in a larger supercell, of 128 atoms whose images lie 15.0 Å apart, and corrected them likewise. That changed their energies by −0.08 eV for interstitial Ga (3+). The results include those changes, while the structures and the other defects' energies are the first cell's. The first cell alone gave a p-type limit of −0.87 eV. In our tests, doubling the cell once more moved such defects' pinning levels by 0.03 eV on average, either way, and by 0.16 at most. With r²SCAN+rVV10, VASP also ran the acceptors that would pin first in a larger supercell, of 128 atoms whose images lie 15.0 Å apart, but for the Se vacancy (3−, spin 1/2), a carrier that was held in the first cell didn't stay localised there. So they all keep the first cell's energies, of which that state's is less sure than usual.", "p-type limit: −0.84 eV, counted from the valence-band top into the gap, and so inside the band. Only with the Fermi level there would interstitial Ga (3+) cost nothing. This is in the growth that favours p-type doping most, with chemical potentials, counted from the elements at 0 K, of −0.60 eV for Ga and −0.75 eV for Se, in equilibrium with solid Ga₇Se₁₀ (structure by analogy). The limit depends on how stable solid Ga₇Se₁₀ really is, for which only a predicted structure was used.", "In that growth, with the Fermi level at the valence-band top, the formation energies, in the order in which the donors would pin it, are 2.52 eV for interstitial Ga (3+), 2.21 eV for interstitial Ga (2+, spin 1/2), 2.84 eV for interstitial Se (2+), 1.44 eV for interstitial Ga (+), 4.38 eV for Ga on Se (3+), 6.02 eV for interstitial Se (4+), 3.23 eV for Se on Ga (+) and 3.40 eV for Ga on Se (+). Where a defect costs more at a greater charge, by these energies it never takes that charge with the Fermi level in the gap. Interstitial Ga (3+) has 4 Se at 2.40 to 2.50 Å.", "n-type limit: −0.07 eV, counted from the conduction-band bottom into the gap, and so inside the band. Only with the Fermi level there would the Ga vacancy (3−) cost nothing. By HSE06's edges that is too near the edge to tell whether n-type doping is hindered. This is in the growth that favours n-type doping most, with chemical potentials, counted from the elements at 0 K, of 0.00 eV for Ga and −1.35 eV for Se, in equilibrium with elemental Ga.", "In that growth, with the Fermi level at the conduction-band bottom, the formation energies, in the order in which the acceptors would pin it, are 0.21 eV for the Ga vacancy (3−), 0.22 eV for the Se vacancy (2−), 0.65 eV for the Ga₂ vacancy (4−), 0.53 eV for Ga on Se (3−), 0.47 eV for Ga on Se (2−, spin 1/2), 0.74 eV for the Se vacancy (3−, spin 1/2), 0.54 eV for the Ga vacancy (2−, spin 1/2), 1.33 eV for the Se vacancy (4−), 1.21 eV for Se on Ga (3−), 0.55 eV for Ga on Se (−), 3.02 eV for Se on Ga (5−), 2.48 eV for Se on Ga (4−, spin 1/2), 2.83 eV for interstitial Se (4−), 2.30 eV for interstitial Ga (3−), 1.58 eV for interstitial Se (2−), 2.39 eV for interstitial Se (3−, spin 1/2), 0.90 eV for the Se vacancy (−, spin 1/2), 1.85 eV for Se on Ga (2−, spin 1/2), 3.83 eV for interstitial Ga (4−, spin 1/2), 0.97 eV for the Ga vacancy (−), 2.27 eV for interstitial Ga (2−, spin 1/2), 1.76 eV for interstitial Ga (−), 2.29 eV for interstitial Se (−, spin 1/2) and 2.54 eV for Se on Ga (−). Where a defect costs more at a greater charge, by these energies it never takes that charge with the Fermi level in the gap. For the Ga₂ vacancy (6−), a lower form of interstitial Ga (−) and a lower form of interstitial Ga (3−) there is only a rough estimate from PBEsol, by which each would pin the Fermi level later. Around the Ga vacancy (3−), one Ga atom nearby moves 1.2 Å, to lie between two empty sites, and then has 6 Se at 3.12 to 3.16 Å.", "The Ga vacancy (+), the Se vacancy (2+), the Se vacancy (+), the Ga₂ vacancy (2+), the Ga₂ vacancy (+), interstitial Se (+), interstitial Se (3+), Ga on Se (5+), Ga on Se (2+), Ga on Se (4+), Se on Ga (3+), Se on Ga (2+) and the Ga₂ vacancy (2−) are left out, since each doesn't hold that charge here, and takes electrons from the valence band or from distant atoms. Whether a defect holds a charge was tested only in PBEsol or r²SCAN, so a state that is left out might be held with the Fermi level between r²SCAN's band edge and HSE06's. The p-type limit lies beyond r²SCAN's own band edge, so such a state could pin the Fermi level sooner. A hole or an electron in a wide orbital that is made of a band's own states is taken to move with that band's edge from r²SCAN to HSE06. The formation energies above include that change, which is 0.37 eV for Ga on Se (3+) and 0.26 eV for interstitial Ga (4−, spin 1/2). Far inside a band, a charge state that wasn't calculated can form first. So may one that the defect doesn't hold at the band's edge. Such a limit can therefore be too hopeful, by up to about 1 eV."]}, "run_times": {"this_property": ["Our DFT code, r²SCAN single point, 2 runs (4 atoms): 5 s (100 k-points) and 12 s (400 k-points) on 4 vCPUs.", "Our DFT code, r²SCAN single point with band energies, 4 runs (4 atoms): from 7 s (100 k-points, bands at 25 k-points) to 11 s (100 k-points, bands at 80 k-points) on 4 vCPUs, summing to 36 s.", "Our DFT code, HSE06 single point with band energies (4 atoms, 196 k-points, bands at 2 k-points): 23 s on 16 vCPUs (AMD EPYC).", "Our DFT code, r²SCAN DFPT Γ-point phonons, permittivity and Born charges with their ground state (4 atoms, 256 k-points, 864-point k-mesh for the density and further k-points of its own for the field's response): 31 s on 16 vCPUs (AMD EPYC).", "pydefect, finite-size charge corrections, 185 runs: 2 to 4 s each on 4 vCPUs, summing to 7.4 min.", "Its runs, timed or not, include those on the perfect crystal, and any on an element, but not those behind its hull of competing phases."]}}